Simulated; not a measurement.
{"formula": "RaPuO4", "space_group": "Pbcm", "property": "magnetic ground state among collinear orders", "method": {"name": "r²SCAN+U (U = 1 eV on Pu)", "program": "dft", "known_error": "Our tests don't give its error for the magnetic order of a compound of Np or Pu, and it can choose the wrong order, or give one to a crystal that really has none."}, "notes": ["The moments are spins alone, and a site's is that within a sphere whose radius is about 0.4 of its atom's shortest bond.", "A label such as O1 counts that element's sites, in the structure's order.", "The values with spin–orbit coupling rest on a further run, with no atom moved and the spins started along c. All the others leave it out. A small change in an actinide's spin doesn't show that the coupling matters little.", "Nearly all the compounds of Ra from which the hull is built are copies of like elements' compounds, so a missing competing phase is likelier than usual.", "The moments on plutonium are the spins alone, without the orbital moment, which opposes the spin and is usually as large or larger. The real moments on plutonium, and their order, may be quite different, or they may vanish.", "With spin–orbit coupling a gap in r²SCAN+U is usually too narrow, so it needn't be nearer the real one than the gap without."], "caution": "Some of these results are doubtful; see the notes after them.", "values": {"magnetic_order": "ferromagnetic", "kind_of_order_is_decided_in_this_method": false, "net_moment_μB_per_formula_unit": 2.0, "magnetisation_T": 0.23, "site_moments_μB": {"Pu": 1.89, "O1": -0.08, "O2": -0.11, "O3": -0.11}, "with_spin_orbit": {"sizes_of_spin_moments_μB": {"Pu": 1.73}, "net_spin_moment_μB_per_formula_unit": 1.89}, "without_it_on_the_same_k_points": {"sizes_of_spin_moments_μB": {"Pu": 1.89}, "net_spin_moment_μB_per_formula_unit": 2.0}, "list_of_orders": [{"order": "spins opposed in none of the Pu–Pu pairs at 4.12 Å, none at 4.17 Å and all at 5.79 Å", "energy_meV_per_magnetic_atom": -0.2}, {"order": "parallel spins", "energy_meV_per_magnetic_atom": 0}, {"order": "spins opposed in half of the Pu–Pu pairs at 4.12 Å, none at 4.17 Å and all at 5.79 Å", "energy_meV_per_magnetic_atom": 6.5}, {"order": "spins opposed in half of the Pu–Pu pairs at 4.12 Å, none at 4.17 Å and none at 5.79 Å", "energy_meV_per_magnetic_atom": 6.6}, {"order": "spins opposed in none of the Pu–Pu pairs at 4.12 Å, all at 4.17 Å and all at 5.79 Å", "energy_meV_per_magnetic_atom": 21}]}, "structure": {"cell": {"a": 5.786, "b": 8.243, "c": 8.34}, "sites": [["Ra", "4d", 0.4716, 0.2013, 0.25], ["Pu", "4a", 0, 0, 0], ["O", "4c", 0.1422, 0.25, 0], ["O", "4d", 0.1114, 0.5216, 0.25], ["O", "8e", 0.2894, 0.5712, 0.5654]], "relaxed_in": "r²SCAN+U (U = 1 eV on Pu)", "starting_structure": "a guess, made by putting other elements into another crystal's structure, with its cell estimated from like compounds, by learned potentials and a fit to DFT's volumes"}, "ground_state": {"method": "r²SCAN+U", "program": "dft", "energy_above_hull_meV_per_atom": 0}, "notes_on_the_results": {"notes": ["By their coarse meshes of k-points, the list's energies can be several meV off.", "The magnetic order is undecided, since the lowest states are too close to rank with confidence. One of them has opposed spins and no net moment, and the values are for another. The pairs that O bridges at over 140° are Pu–O–Pu at 4.17 Å (144°).", "No state is clearly lower than this one, of those found from 19 collinear starts. The list's distances and energies, per Pu, are from rougher runs with fewer k-points, on the structure relaxed from parallel spins. With the full k-points, and relaxed only where that promised a gain, the best other state lies 0.2 meV per Pu lower. That is so slight that parallel spins are shown by convention. The list leaves out further states, from +10.8 up.", "The electrons with a U may settle in several states, and this is the lowest that a search found in this cell."]}}